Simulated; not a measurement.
{"formula": "BaY4Si5O17", "space_group": "P2_1/m", "property": "point defect", "of": {"defect": "Tb on Y's site", "site": ["Y", "4f", 0.3011, 0.0389, 0.6182]}, "method": {"name": "r²SCAN supercell at one k-point, searched from several starting structures in PBEsol, corrected for its size, and set against HSE06's band edges, with the 4f electrons of Tb held in the core, as many as Tb³⁺ has", "program": "VASP 6.6.1, with our DFT code for the band edges and the permittivity, and pydefect 0.10.1 for the correction", "known_error": "This sort of defect wasn't checked systematically, but donors' levels deeper than 0.1 eV were 0.4 eV from measured ones on average, and anion vacancies' 0.6 eV; any level at which the 4f shell of Tb gains or loses an electron is missing, and so is any charge that needs one; formation energies were 0.5 eV off for Schottky and Frenkel pairs, nearly all in halides, and a like calculation of neutral oxygen vacancies was 0.8 eV off."}, "notes": ["The competing phases have Tb only as trivalent, so a real phase with another valence could raise the defect's least cost.", "The 4f electrons of Tb are held in the core, so any band edge, level or trapping that they would bring is left out.", "O₂ is taken as no richer than at 1000 K and 1 bar, and all else is at 0 K.", "An electron that might trap itself beside it wasn't sought. Only the nearest neighbours are listed, so longer bonds may be left out. HSE06 often makes so wide a gap too narrow, by a few tenths of an eV or, in the widest, by over 2 eV, so levels may lie further from one edge or both than is given, and one just inside the true gap may be missed. The edges' error also passes into the formation energies of charged states, and of those with a shallow or localised carrier.", "The remaining notes are on the crystal's structure and ground state.", "The gap in r²SCAN is typically 20 to 30% too narrow, by our tests."], "caution": "Some of these results are doubtful; see the notes after them.", "values": {"host_band_gap_eV": 6.64, "stable_charges": [0], "transition_levels": [], "formation_energy_with_fermi_level_at_valence_band_top_eV": {"0": 0.05}, "formation_energy_with_fermi_level_in_mid_gap_eV": 0.05, "growth_for_these_energies": {"favours_the_defect": "most", "chemical_potentials_from_elements_at_0_K_eV": {"Tb": -3.03, "Y": -3.0}, "in_equilibrium_with": ["solid Y₂Si₂O₇ from the Materials Project", "solid Tb₂Si₂O₇ from the Materials Project"]}}, "structure": {"cell": {"a": 5.542, "b": 19.794, "c": 6.881, "beta": 106.65}, "sites": [["Ba", "2e", 0.2433, 0.25, 0.3107], ["Y", "4f", 0.3011, 0.0389, 0.6182], ["Y", "4f", 0.3523, 0.6584, 0.0185], ["Si", "2e", 0.0644, 0.25, 0.7807], ["Si", "4f", 0.1968, 0.0608, 0.0956], ["Si", "4f", 0.2284, 0.6358, 0.4927], ["O", "2a", 0, 0, 0], ["O", "2e", 0.3559, 0.25, 0.9186], ["O", "2e", 0.8665, 0.25, 0.9142], ["O", "4f", 0.0184, 0.1837, 0.6304], ["O", "4f", 0.0437, 0.1284, 0.1151], ["O", "4f", 0.1031, 0.5635, 0.5188], ["O", "4f", 0.3624, 0.6735, 0.703], ["O", "4f", 0.3696, 0.0732, 0.9412], ["O", "4f", 0.3741, 0.0342, 0.3131], ["O", "4f", 0.4194, 0.6295, 0.3516]], "relaxed_in": "r²SCAN", "starting_structure": "a calculated one from the Materials Project"}, "ground_state": {"method": "r²SCAN", "program": "our DFT code", "energy_above_hull_meV_per_atom": 0, "magnetic_order": "none"}, "notes_on_the_results": {"notes": ["Charges from +2 to −2 were calculated, in a supercell of 162 atoms whose images lie 10.0 Å apart. There, at one mean-value k-point, away from Γ, VASP relaxed 18 defect structures with PBEsol, and then, with r²SCAN, the best at each charge that the defect held. A relaxation stops, often at its first step in the second functional, once it is predicted to gain under 4 meV more in the first or 8 meV in the second, and that gain is counted. One that runs out of steps may have up to 50 meV left. The size correction (after Kumagai and Oba) uses a static permittivity of 8.8 to 10.8 by axis. Of two sites it is on the one that is lowest at a charge of 0, by 0.01 eV in PBEsol. Its other charges were started only there, and on another site its levels may differ.", "Aligned by the mean electrostatic potential, HSE06's valence-band top lies 0.81 eV below r²SCAN's, and its conduction-band bottom 0.28 eV above r²SCAN's, whose gap is 5.56 eV with the supercell's settings. Unless it is said below, a deep level stays put while those edges move, so its depth changes by that edge's shift.", "At a charge of 0, it has 6 O at 2.23 to 2.35 Å, where Y had 6 O at 2.22 to 2.34 Å. At a charge of +1 the defect has the localised hole. 79% of its orbital is on one O, with 8% on another O nearby. The first O's bond to Si, of 1.61 Å, lengthens by 0.07 Å, its bond to Y, of 2.20 Å, lengthens by 0.24 Å, and its bond to Ba, of 2.83 Å, lengthens by 0.25 Å.", "The following capture's numbers are only for information, and aren't settled, since the energy of one of its two charges isn't. At a charge of +1 the defect can capture an electron from the conduction-band bottom, which frees 5.48 eV. The atoms then move, by 3.8 amu^½ Å in mass-weighted distance, and give 1.42 eV to phonons, so the emission peaks at 4.05 eV. Of that relaxation, 0.25 eV is the correction for the cell's size, mostly for the ions' polarisation beyond it. The motion and its forces are only those within the cell. By the forces that set off that motion, the phonons' mean energy is 69 meV, and so the Huang–Rhys factor is 21. That makes the band 0.74 eV wide at half its height in the cold, and 0.79 eV at 300 K. The two states' parabolas cross 2.9 eV up, which is the classical barrier to capture without light. Any error in HSE06's gap passes into these energies.", "A hole traps itself beside it by 1.17 eV, and in the perfect crystal by 1.13 eV, so the defect hardly binds it, and the energy and levels at a charge of +1 aren't counted.", "These numbers aren't settled, and are only for information. With the Fermi level at the valence-band top, the formation energy came out at 2.04 eV at a charge of +2 and −1.12 eV at +1. A localised carrier's energy is from an orbital of the distorted cell without it, and moves with its band edge from r²SCAN to HSE06. Counted from the valence-band top, the runs put the level (+1/0) at 1.17 eV."]}, "run_times": {"this_property": ["Our DFT code, r²SCAN single point (54 atoms, 12 k-points): 11 s on 16 vCPUs (AMD EPYC).", "Our DFT code, HSE06 single point with band energies (54 atoms, 10 k-points, bands at 2 k-points): 4.4 min on 32 vCPUs (AMD EPYC).", "Our DFT code, r²SCAN single point with band energies (54 atoms, 24 k-points, bands at 4 k-points): 20 s on 16 vCPUs (AMD EPYC).", "Our DFT code, r²SCAN DFPT Γ-point phonons, permittivity and Born charges with their ground state (54 atoms, 12 k-points, further k-points of its own for the field's response): 5.2 min on 16 vCPUs (AMD EPYC).", "pydefect, finite-size charge corrections, 20 runs: 2 to 6 s each on 4 vCPUs, summing to 68 s.", "Its runs, timed or not, include those on the perfect crystal, and any on an element, but not those behind its hull of competing phases."]}}